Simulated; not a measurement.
{"material": "amorphous Si₆₀Sr₂₆Al₁₄ oxynitride with 51% N", "family": "silicate glasses and oxynitrides", "design": {"base": "Si", "second": "Al", "second_percent": 14, "third": "Sr", "third_percent": 26, "fourth": null, "fourth_percent": 0, "nitrogen": 51}, "nominal_atomic_percent": {"Al": 6.01, "N": 29.12, "O": 27.98, "Si": 25.74, "Sr": 11.16}, "method": "One cell of this glass, which learned potentials quenched from the melt and DFT then relaxed. One cell's values scatter about the glass's. Springs kept the hot anions from pairing. So fast a quench leaves more disorder than a real glass has, and the composition may really crystallise or unmix. VASP then calculated the cells in r²SCAN+rVV10 at one k-point, without spin. A cell counts as relaxed if no force is over 0.15 eV/Å. A learned potential proposes how the ions follow a strain or a field, and directions in which it slides are pinned. That can leave one cell's modulus a fifth too high. The moduli are Voigt's averages, an upper bound. Neighbours are counted within 1.32 times the cation's usual distance to its three nearest anions, and their means are over the cations. The mean bond length averages each kind of bond's median. The formation energy is from the elements' crystals and molecules, whose runs had their own cutoff and k-meshes, with no correction. The electrons' responses are plain r²SCAN's. The spectrum is of independent electrons on a finer mesh, with the empty bands raised by HSE06's shift. Tauc's line is fitted where α is 30,000 to 200,000 per cm, and no gap is given where it ends well below the cells' lowest transitions. The index is at 633 nm, from ε∞ in a finite field, with that spectrum's dispersion.", "check_against_measurements": {"summary": "Against measurements on dense films and bulk glasses of oxides and oxynitrides, this method's mean error, and its root-mean-square error in a change, were: density 1% low and 5% (45 cases); Young's modulus 18% low and 21% (29 cases); index 1% high and 3% (34 cases); dielectric constant κ 3% low and 37% (76 cases); Tauc gap 13% low and 23% (31 cases, and 1 with no value). Over amorphous materials of all sorts, they were 1% high and 2% for 50 bond lengths, and 1% high and 13% for 53 coordination numbers. No formation energy or thermal conductivity was compared.", "properties": {"density": {"bar": "met", "least_change_taken_as_resolved": "12%"}, "Young's modulus": {"bar": "missed, with an error in a change of 21% (23% among films), against a bar of 11% and 64% for predicting no change", "least_change_taken_as_resolved": "26%"}, "refractive index": {"bar": "missed, with an error in a change of 4.1% among films, against a bar of 3.5% and 19% for predicting no change", "least_change_taken_as_resolved": "7%"}, "dielectric constant κ": {"bar": "missed, with an error in a change of 37% (45% among films), against a bar of 15% and 90% for predicting no change", "least_change_taken_as_resolved": "57%"}, "Tauc gap": {"bar": "missed, with an error in a change of 23%, against a bar of 9% and 39% for predicting no change", "least_change_taken_as_resolved": "26%"}, "mean bond length": {"bar": "missed, with an error in a change of 2.7% among films, against a bar of 2% and 22% for predicting no change", "least_change_taken_as_resolved": "4%"}, "mean coordination number": {"bar": "missed, with an error in a change of 13% (15% among films), against a bar of 10% and 69% for predicting no change", "least_change_taken_as_resolved": "17%"}}}, "atoms_in_the_cell": {"Al": 6, "N": 30, "O": 28, "Si": 26, "Sr": 12}, "density_g_per_cm3": 3.414, "youngs_modulus_gpa": 130.963, "mean_coordination": 4.773, "mean_bond_length_angstrom": 2.096, "formation_energy_ev_per_atom": -2.105, "bulk_modulus_gpa": 97.857, "shear_modulus_gpa": 51.28, "failures": [], "structure_from_the_learned_potential": {"cubic_cell_side_angstrom": 11.11, "positions_angstrom": {"Al": [[5.571, 9.049, 0.011], [0.13, 2.394, 4.546], [9.978, 7.431, 3.571], [8.453, 2.094, 9.898], [5.482, 1.138, 4.956], [3.864, 1.04, 7.496]], "N": [[4.898, 5.326, 10.433], [3.599, 4.087, 4.293], [5.186, 10.869, 7.556], [4.579, 6.215, 5.733], [1.943, 1.816, 4.73], [6.064, 1.643, 0.519], [1.874, 6.464, 0.869], [2.274, 8.985, 2.326], [5.469, 10.643, 10.192], [10.52, 9.099, 3.374], [0.126, 4.127, 5.403], [6.936, 5.988, 1.205], [7.1, 1.563, 8.638], [3.93, 8.116, 11.079], [5.124, 2.017, 3.273], [4.928, 4.023, 1.803], [3.587, 1.636, 0.65], [5.006, 10.477, 4.745], [10.898, 5.875, 2.863], [3.887, 1.734, 9.248], [6.442, 4.525, 4.139], [0.163, 4.775, 8.334], [8.624, 0.399, 10.708], [9.755, 9.091, 9.95], [10.895, 0.697, 5.72], [2.558, 4.158, 6.631], [4.405, 2.127, 6.16], [10.759, 4.682, 0.188], [4.178, 6.735, 8.431], [3.578, 8.769, 6.572]], "O": [[2.327, 0.208, 6.989], [7.688, 10.053, 8.583], [9.148, 2.304, 6.978], [7.079, 3.796, 7.188], [10.489, 7.279, 0.399], [6.588, 8.731, 1.444], [8.375, 7.442, 2.864], [6.219, 7.831, 9.978], [10.174, 2.48, 3.22], [7.085, 1.404, 5.73], [8.457, 9.055, 5.84], [8.002, 0.432, 2.233], [10.029, 2.709, 9.585], [0.641, 2.351, 7.485], [1.513, 0.618, 10.252], [8.348, 2.669, 0.558], [1.908, 6.197, 4.826], [6.015, 8.345, 6.794], [10.057, 0.154, 8.286], [1.316, 9.007, 11.034], [5.805, 7.144, 3.496], [0.745, 7.732, 8.938], [0.744, 0.108, 2.371], [10.419, 6.703, 5.196], [7.339, 6.582, 5.565], [1.682, 10.16, 4.606], [1.597, 3.252, 10.164], [8.479, 7.199, 7.715]], "Si": [[3.104, 2.856, 5.412], [4.814, 6.97, 9.969], [4.923, 2.335, 1.578], [4.883, 9.83, 6.272], [3.153, 5.277, 5.406], [6.889, 7.316, 2.24], [7.623, 7.903, 6.537], [0.859, 3.936, 7.034], [6.062, 6.014, 4.731], [0.054, 8.282, 10.299], [0.355, 5.597, 4.487], [2.481, 1.858, 10.31], [5.106, 3.752, 3.526], [11.099, 3.91, 9.828], [4.825, 1.055, 10.594], [10.466, 1.357, 7.236], [2.382, 8.074, 0.895], [5.571, 5.162, 0.797], [1.488, 0.372, 5.585], [6.39, 11.036, 8.719], [7.473, 2.244, 7.081], [9.063, 10.479, 9.405], [7.685, 1.166, 0.873], [4.5, 7.457, 7.003], [0.294, 5.967, 1.135], [0.897, 9.756, 3.057]], "Sr": [[8.791, 11.059, 4.456], [3.599, 8.227, 4.115], [2.719, 9.715, 9.074], [4.927, 4.072, 8.125], [3.169, 0.3, 2.849], [9.109, 9.499, 1.349], [8.706, 4.251, 2.416], [8.393, 6.775, 10.093], [2.169, 5.769, 9.601], [10.916, 1.719, 0.977], [10.625, 8.577, 6.919], [9.052, 5.003, 6.669]]}}, "structure_relaxed_by_dft": {"cubic_cell_side_angstrom": 11.1, "positions_angstrom": {"Al": [[5.573, 9.029, 11.09], [0.134, 2.39, 4.539], [9.968, 7.427, 3.573], [8.439, 2.089, 9.869], [5.474, 1.131, 4.957], [3.852, 1.038, 7.493]], "N": [[4.921, 5.296, 10.411], [3.597, 4.093, 4.285], [5.172, 10.857, 7.546], [4.578, 6.213, 5.721], [1.947, 1.814, 4.723], [6.04, 1.597, 0.562], [1.868, 6.459, 0.874], [2.282, 8.971, 2.328], [5.451, 10.625, 10.173], [10.515, 9.092, 3.38], [0.119, 4.121, 5.399], [6.936, 5.981, 1.209], [7.082, 1.564, 8.63], [3.936, 8.081, 11.061], [5.109, 2.015, 3.288], [4.935, 4.016, 1.803], [3.563, 1.642, 0.652], [5.016, 10.456, 4.736], [10.887, 5.872, 2.861], [3.874, 1.727, 9.244], [6.445, 4.518, 4.148], [0.158, 4.786, 8.324], [8.61, 0.405, 10.694], [9.748, 9.087, 9.945], [10.885, 0.704, 5.709], [2.553, 4.16, 6.621], [4.399, 2.123, 6.157], [10.736, 4.69, 0.189], [4.179, 6.705, 8.417], [3.57, 8.758, 6.57]], "O": [[2.322, 0.204, 6.984], [7.678, 10.047, 8.573], [9.138, 2.313, 6.966], [7.072, 3.808, 7.197], [10.484, 7.284, 0.412], [6.585, 8.73, 1.433], [8.367, 7.453, 2.871], [6.225, 7.809, 9.952], [10.186, 2.499, 3.199], [7.075, 1.415, 5.723], [8.457, 9.055, 5.85], [8.036, 0.459, 2.235], [10.01, 2.715, 9.572], [0.642, 2.354, 7.482], [1.496, 0.614, 10.235], [8.305, 2.693, 0.524], [1.894, 6.199, 4.834], [6.01, 8.339, 6.802], [10.046, 0.161, 8.276], [1.331, 9.001, 11.029], [5.796, 7.134, 3.481], [0.76, 7.749, 8.929], [0.748, 0.105, 2.365], [10.401, 6.696, 5.195], [7.33, 6.591, 5.56], [1.686, 10.149, 4.6], [1.573, 3.25, 10.164], [8.476, 7.189, 7.716]], "Si": [[3.105, 2.858, 5.404], [4.823, 6.943, 9.953], [4.901, 2.326, 1.59], [4.88, 9.813, 6.267], [3.147, 5.278, 5.4], [6.888, 7.315, 2.234], [7.617, 7.902, 6.543], [0.853, 3.94, 7.027], [6.055, 6.012, 4.726], [0.06, 8.284, 10.301], [0.348, 5.587, 4.482], [2.469, 1.858, 10.297], [5.107, 3.749, 3.529], [11.076, 3.921, 9.816], [4.807, 1.044, 10.596], [10.455, 1.362, 7.224], [2.395, 8.062, 0.896], [5.587, 5.139, 0.789], [1.485, 0.372, 5.577], [6.374, 11.027, 8.707], [7.462, 2.247, 7.079], [9.054, 10.472, 9.394], [7.679, 1.176, 0.871], [4.493, 7.444, 6.997], [0.29, 5.965, 1.14], [0.903, 9.741, 3.054]], "Sr": [[8.768, 11.033, 4.468], [3.592, 8.215, 4.118], [2.699, 9.696, 9.053], [4.91, 4.072, 8.099], [3.179, 0.281, 2.855], [9.116, 9.503, 1.351], [8.711, 4.25, 2.403], [8.41, 6.735, 10.086], [2.162, 5.774, 9.598], [10.92, 1.717, 0.969], [10.633, 8.555, 6.915], [9.033, 5.004, 6.63]]}}, "run_times": ["melt and quench on the learned potential PET-MAD-S 1.6 (with VASP's single points, to correct its pressure), 6 runs (98 to 103 atoms): 5,644 to 8,745 s each on 4 vCPUs (AMD EPYC).", "r²SCAN+rVV10 relaxation in VASP, 6 runs (98 to 103 atoms): 237 to 778 s each on 16 vCPUs (AMD EPYC, Intel Xeon).", "r²SCAN response to a field in VASP, 4 runs (98 to 103 atoms): 932 to 2,031 s each on 16 vCPUs (AMD EPYC, Intel Xeon).", "r²SCAN+rVV10 force constants in VASP, 4 runs (98 to 103 atoms): 498 to 641 s each on 16 vCPUs (AMD EPYC).", "r²SCAN+rVV10 elastic constants in VASP, 6 runs (98 to 103 atoms): 645 to 1,466 s each on 16 vCPUs (AMD EPYC, Intel Xeon).", "HSE06 levels in VASP, 4 runs (98 to 103 atoms): 167 to 198 s each on 16 vCPUs (AMD EPYC).", "r²SCAN optical spectrum in VASP, 4 runs (98 to 103 atoms): 361 to 850 s each on 16 vCPUs (AMD EPYC, Intel Xeon)."]}